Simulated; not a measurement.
{"material": "amorphous Si₃₃Al₂₈Mg₂₃B₁₆ oxynitride with 47% N", "nominal_atomic_percent": {"Al": 12.42, "B": 7.1, "Mg": 10.2, "N": 26.16, "O": 29.5, "Si": 14.63}, "how_its_cells_were_made": "The learned potential PET-MAD-S 1.6 cooled 6 melts of about 99 atoms (starting temperature 3700 to 4200 K) at 100 to 110 K/ps, with its pressure corrected to DFT's, to 45% of their starting temperature, and then to 300 K in a few ps. VASP, in r²SCAN+rVV10 without spin, then relaxed each glass's atoms and volume at 0 K. Springs kept the hot anions from pairing. So fast a quench leaves more disorder than a real glass has, and the composition may really crystallise or unmix.", "cell": "Number 4 of 6. One cell's values scatter about the glass's.", "atoms_in_the_cell": {"Al": 12, "B": 7, "Mg": 10, "N": 25, "O": 29, "Si": 14}, "structure": {"method": "A learned potential's quench, last relaxed in r²SCAN+rVV10 by our DFT code.", "cubic_cell_side_angstrom": 10.125, "positions_angstrom": {"Al": [[3.7, 6.53, 5.3], [5.77, 7.89, 6.99], [4.9, 8.92, 3.21], [10.01, 8.87, 3.45], [7.6, 0.41, 3.82], [7.28, 7.42, 4.23], [0.21, 3.6, 3.66], [5.64, 2.28, 9.01], [5.24, 5.79, 2.52], [7.54, 2.22, 6.46], [2.61, 9.11, 5.5], [8.97, 10.1, 0.87]], "B": [[9.46, 6.03, 10.03], [2.55, 8.85, 8.36], [3.48, 3.97, 5.73], [1.13, 4.48, 9.24], [8.47, 7.93, 6.74], [4.62, 10.02, 8.34], [7.64, 4.67, 3.26]], "Mg": [[4.72, 7.7, 0.06], [3.48, 0.6, 0.77], [2.58, 1.53, 7.4], [0.66, 3.6, 6.78], [7.12, 6.5, 9.85], [4.98, 2.74, 2.29], [4.59, 5.45, 7.96], [9.66, 5.89, 2.3], [8.11, 5.5, 6.01], [0.23, 9.85, 7.91]], "N": [[1.97, 7.05, 5.88], [4.32, 5.07, 6.06], [1.52, 7.85, 8.72], [8.69, 3.77, 2.75], [9.69, 7.05, 6.47], [3.33, 0.83, 5.28], [5.13, 9.28, 1.48], [3.75, 9.12, 9.0], [3.44, 6.12, 9.63], [3.98, 4.37, 1.69], [8.52, 1.3, 5.13], [3.36, 3.47, 4.27], [7.27, 7.48, 6.07], [5.82, 0.09, 4.17], [8.3, 3.8, 7.05], [0.95, 2.06, 4.21], [0.67, 7.2, 3.49], [0.69, 5.63, 0.08], [0.17, 3.31, 8.95], [7.72, 1.04, 1.94], [8.55, 9.01, 7.66], [7.2, 1.58, 8.17], [8.14, 5.86, 3.87], [5.36, 1.66, 0.56], [3.34, 6.15, 3.45]], "O": [[4.92, 3.93, 9.17], [8.82, 6.87, 0.76], [5.82, 6.43, 1.05], [6.3, 4.38, 3.03], [5.83, 6.9, 8.42], [0.05, 9.46, 1.87], [9.68, 0.64, 9.51], [4.29, 8.11, 6.0], [10.09, 2.19, 1.26], [1.18, 5.26, 7.85], [8.25, 8.85, 3.7], [2.25, 7.66, 1.32], [2.32, 3.82, 9.68], [4.42, 1.22, 8.1], [5.64, 7.32, 3.6], [3.06, 8.69, 3.66], [2.01, 1.23, 9.6], [5.84, 2.25, 5.81], [0.35, 4.81, 5.06], [7.37, 9.67, 10.04], [1.31, 4.49, 2.62], [2.15, 9.57, 7.22], [7.92, 3.26, 0.08], [3.25, 1.49, 2.57], [2.66, 3.3, 6.61], [0.67, 9.65, 4.9], [0.53, 1.42, 6.81], [5.87, 9.49, 7.85], [8.62, 5.43, 9.08]], "Si": [[1.97, 6.79, 10.06], [8.5, 2.62, 1.5], [3.7, 4.53, 0.04], [0.52, 6.47, 5.06], [0.59, 1.91, 9.87], [5.0, 1.07, 5.19], [6.24, 0.34, 1.05], [0.06, 1.08, 5.27], [7.42, 10.06, 8.35], [2.31, 7.4, 2.92], [2.9, 4.54, 2.98], [1.09, 6.82, 7.37], [2.65, 1.89, 4.03], [8.64, 3.75, 8.72]]}}, "density": {"method": "The volume that VASP's r²SCAN+rVV10 gave after the learned potential's quench.", "known_error": "It was 4% from the measured density (root mean square) in 45 oxide glasses and dense films.", "g_per_cm3": 2.96}, "thermal_conductivity": {"method": "Calculated by the harmonic theory of Allen and Feldman, in r²SCAN+rVV10 without spin, by our plane-wave PAW DFT code. That relaxed the cell's atoms again at its volume, to 0.003 eV/Å, and found its force constants by perturbation theory, at 500 eV and Γ. They were interpolated to 4×4×4 wavevectors, with the long-ranged forces of the Born charges. A mode's diffusivity sums its couplings to the others by the heat flux, and we gave that sum's delta function a Gaussian's standard deviation of 1.7 meV, which is four spacings of the lower half of the modes. The modes have Bose–Einstein statistics, and the structure is frozen at every temperature. Anharmonicity, the long free paths of sound waves, any electrons' heat and a film's interfaces are left out.", "known_error": "It usually reads low, and it failed its check on films. For about 55 bulk oxide glasses at room temperature, it gave a median 0.8 of the measured value, and 0.65 to 1.1 for eight in ten. About a quarter of those were measured as diffusivities, which we multiplied by our own heat capacities. For 19 oxide and nitride films the median was 0.8 too, but that range was 0.5 to 1.6, and it predicted the changes between one laboratory's films no better than assuming none. In–Zn and In–Ga–Zn oxides read 0.45 to 0.75, and no oxide of Hf or Zr could be checked. Other temperatures are nearly unchecked, and the cold values can be much lower still, as Si₃N₄'s was at 100 K.", "cautions": ["Some of these results are doubtful; see the notes after them."], "at_300_k_w_per_m_k": 1.23, "along_x_y_and_z_at_300_k_w_per_m_k": [1.29, 1.2, 1.2], "by_temperature_w_per_m_k": {"100 K": 0.496, "150 K": 0.774, "200 K": 0.978, "250 K": 1.12, "300 K": 1.23, "400 K": 1.37, "500 K": 1.45, "600 K": 1.5}, "notes_on_the_results": {"cautions": ["In this cell, halving or doubling the Gaussian changes the value at 100 K by 12%."]}}, "dielectric_response": {"method": "Perturbation theory in r²SCAN+rVV10 by our DFT code, on a shifted 2×2×2 mesh, with the ions' part from the harmonic modes at Γ. One soft mode can dominate that part in a cell.", "known_error": "These weren't themselves checked against measurements. In 356 oxide cells both constants were a median 2% above those of a method in VASP, whose static constant erred by about 25% against measured oxides. That one was 1.6 to 1.8 times too high for five of nine films with much La or Zr, and only 0.4 to 0.6 of the four highest measured constants, those of Nb₂O₅, SrTa₂O₆, LaLuO₃ and a bismuth borate.", "electronic_dielectric_constant": 3.36, "static_dielectric_constant": 8.48, "mean_born_charges_e": {"Al": 2.74, "B": 2.08, "Mg": 2.08, "N": -2.22, "O": -1.94, "Si": 3.11}}, "run_times": ["r²SCAN+rVV10 relaxation, perturbation theory with a field and Allen–Feldman sums in our DFT code (97 atoms): 331 s on 16 vCPUs (AMD EPYC)."]}